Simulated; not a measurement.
{"formula": "MgCd2Se2S", "space_group": "Cmc2_1", "property": "Bader charges", "method": {"name": "r²SCAN+rVV10, with Bader's analysis of the density", "program": "our DFT code", "known_error": "In our tests on over 100 crystals, our DFT code's and VASP's mean charges of an element differed by 0.01 e in the median, and by about 0.3 e at most, in perchlorates, where our DFT code's match a calculation with all the electrons."}, "notes": ["A Bader charge is not an oxidation state: in a salt it's usually smaller, and in an alloy it also counts how the atoms share the space.", "Our own script averages the atoms' charges, and gives any maximum of the density on a bond between two like atoms of a non-metal or metalloid to those atoms.", "The remaining notes are on the crystal's structure and ground state.", "The gap in r²SCAN+rVV10 is typically 20 to 30% too narrow, by our tests."], "structure": {"cell": {"a": 12.675, "b": 7.289, "c": 6.843}, "sites": [["Mg", "4a", 0, 0.153, 0], ["Cd", "8b", 0.1609, 0.3265, 0.482], ["Se", "8b", 0.1607, 0.3272, 0.8691], ["S", "4a", 0, 0.1538, 0.3573]], "relaxed_in": "r²SCAN+rVV10", "starting_structure": "a calculated one from the Alexandria database"}, "values": {"mean_charges_e": {"Mg": 1.66, "Cd": 0.85, "Se": -1.03, "S": -1.31}, "mean_basin_volumes_Å3": {"Mg": 6.6, "Cd": 21.4, "Se": 36.7, "S": 35.2}}, "ground_state": {"method": "r²SCAN+rVV10", "program": "our DFT code", "energy_above_hull_meV_per_atom": 42, "magnetic_order": "none"}, "run_times": {"this_property": ["Our DFT code, r²SCAN+rVV10 single point with Bader charges (12 atoms, 120 k-points): 44 s on 4 vCPUs (AMD EPYC)."]}}